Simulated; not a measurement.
{"material": "HfO2 with La on 6.25% of the cation sites and Nb on 6.25% of the cation sites, as a (001) film at -2% biaxial strain", "series": ["Fluorite oxides with 2 La on cation sites and 2 Nb on cation sites, in a cell of 32 formula units, as a (001) film at -2% strain: the host changes", "HfO2 with 2 X on cation sites and 2 Nb on cation sites, in a cell of 32 formula units, as a (001) film at -2% strain: the element X changes", "HfO2 with 2 La on cation sites and 2 Nb on cation sites, in a cell of 32 formula units, as a (001) film: the strain changes"], "method": "Plane-wave PAW DFT in our DFT code, with static nuclei, in a neutral periodic cell of 32 formula units, Hf28La2Nb2O64. Structures were searched with the learned potential PET-MAD, which also proposed the steps, and relaxed on r²SCAN+rVV10's forces at the k-point (¼, ¼, ¼). Values in r²SCAN, PBEsol and LDA are each relaxed again in that functional, on its own lattice, and HSE06's are single points on the r²SCAN+rVV10 structures. Energies, gaps and charges are taken on four k-points that include Γ, after a search for lower electronic states, which also tries spin in the main method, and in the others if the gap is narrow. A gap is between the last filled and the first empty level there, a defect's included. The smooth cutoff is centred at 570 eV, or 510 eV in HSE06. The film is a bulk cell with no surfaces, whose plane is held at this strain from the same composition's stress-free polar phase (positive is tensile). It can stretch and shear out of that plane. The polar phase's long axis is a, its polar and spacer layers alternate along b, and its polar axis is c. Space groups are those of the pure oxides. Each phase was tested for a plateau by relaxing its atoms further, towards 0.001 eV/Å, and then its cell if they moved, and any fall of over 0.5 meV per formula unit was kept. The cations are in one fixed quasi-random arrangement. Coordinations are Hoppe's effective ones, with their weighted bond lengths. The search for the tetragonal phase leans against forms in which Hf and Zr lose their eighth bond, and of two searches for a sevenfold phase, one that keeps it whole is preferred to one that half collapses. Each rival phase is clamped to the same plane, in the lowest of the orientations that fit it best. The polar phase has the film's named orientation, and is listed again in its own lowest one, which is the fair match for its rivals. Lattices are in the first one's axes. The orientations that are tried follow the pure phase's shape and symmetry, so with dopants or vacancies an untried one can lie lower. The other methods keep the main one's orientations, which needn't be their lowest, as the functionals differ in how far they favour a denser one. A phase that wasn't found may last in an orientation that fits less well. Two cells' levels are lined up by the mean electrostatic potential at their O atoms. There is no vibrational, surface or interface energy.", "known_errors": ["The checks against measurements give mean differences, for r²SCAN+rVV10 unless another method is named. Our marks were set beforehand. A value's is in brackets, and changes between compositions or stresses have to be within 50% of their size, with 80% going the right way.", "The polar phase's lattice constants, against measured ones of HfO2 with Ce, Y or Zr and of ZrO2: 0.6% off on 16 values (mark 1%). This met our marks.", "The HSE06 gap, against a film of Hf0.5Zr0.5O2: 6% too high on 1 value (mark 10%). This met our marks.", "The tetragonal phase's energy over the monoclinic's at 0 K, against the heats of that change in hot HfO2 and ZrO2: 28% too high on 2 values (mark 30%); the change is 98% off. This missed our marks.", "Whether the dopants with which one lab found a high remanent polarisation (Y, La, Sr, Ba, Nd, Sm and Er) favour polar over monoclinic HfO2, at 6.25%, more than those with a low one (Al, Ga, In, Mg, Co and Ni): 42 of 42 pairs go the right way. This met our marks. The order within either group wasn't tested.", "Which way HfO2's phases move with more Y, Sr, Ba, Mg or Ce, against experiment: 5 of 6 go the right way. This met our marks. The wrong one is Mg's.", "Other dopants weren't checked, nor the effects of vacancies or strain.", "VASP's r²SCAN+rVV10 differs by 6% on 23 energies (of 36 meV per formula unit on average).", "In undoped crystals, on 33 energies (of 47 meV per formula unit on average), the differences from the RPA are 6% for r²SCAN+rVV10, 33% for r²SCAN, 13% for PBEsol, 35% for LDA and 50% for HSE06.", "A doped cell's stress-free phases are searched twice, the second time harder. So a lower form may remain.", "Another quasi-random arrangement of the dopants changed 84 energies between phases by 24% on average, and 28 meV per formula unit at most."], "doubts": ["Some of these results are doubtful; see the notes after them."], "energy_over_the_polar_phase_meV_per_formula_unit": {"monoclinic (P2₁/c)": {"r²SCAN+rVV10": -12.6, "r²SCAN": -30.2, "PBEsol": -28.4, "LDA": -14.5, "HSE06": -34.7, "methods_agree_on_the_sign": "yes"}, "antipolar orthorhombic (Pbca)": {"r²SCAN+rVV10": -46.4, "r²SCAN": -39.5, "PBEsol": -41.8, "LDA": -46.3, "HSE06": -47.8, "methods_agree_on_the_sign": "yes"}, "tetragonal (P4₂/nmc)": {"r²SCAN+rVV10": 19.2, "r²SCAN": 13.6, "PBEsol": 14.8, "LDA": 17.6, "HSE06": 2.0, "methods_agree_on_the_sign": "too close to tell"}, "non-polar orthorhombic (Pbcn)": {"r²SCAN+rVV10": 12.3, "r²SCAN": -24.4, "PBEsol": 13.7, "HSE06": -45.6, "methods_agree_on_the_sign": "no among these, but there is no value in LDA"}, "best-oriented polar": {"r²SCAN+rVV10": -22.7, "r²SCAN": -20.6, "PBEsol": -21.7, "LDA": -23.5, "HSE06": -31.0, "methods_agree_on_the_sign": "yes"}}, "lowest_of_these": {"r²SCAN+rVV10": "antipolar", "r²SCAN": "antipolar", "PBEsol": "antipolar", "LDA": "antipolar", "HSE06": "antipolar"}, "changes": {"from": "HfO2 with La on 6.25% of the cation sites and Nb on 6.25% of the cation sites, as a (001) film at 0% biaxial strain", "the monoclinic (P2₁/c) phase's energy over that of the polar phase in the film's named orientation, in meV per formula unit": {"r²SCAN+rVV10": 5.1, "r²SCAN": 1.3, "PBEsol": 5.3, "LDA": 8.1, "HSE06": 2.7, "methods_agree_on_the_sign": "too close to tell"}, "the antipolar orthorhombic (Pbca) phase's energy over that of the polar phase in the film's named orientation, in meV per formula unit": {"r²SCAN+rVV10": -30.9, "r²SCAN": -29.2, "PBEsol": -29.4, "LDA": -31.0, "HSE06": -40.6, "methods_agree_on_the_sign": "yes"}, "the tetragonal (P4₂/nmc) phase's energy over that of the polar phase in the film's named orientation, in meV per formula unit": {"r²SCAN+rVV10": -22.8, "PBEsol": -23.9, "LDA": -21.0, "HSE06": -32.5, "methods_agree_on_the_sign": "yes among these, but there is no value in r²SCAN", "note": "In the other case the tetragonal cell has lost many of its eighth bonds. Its record lists a further doubt on this."}, "the non-polar orthorhombic (Pbcn) phase's energy over that of the polar phase in the film's named orientation, in meV per formula unit": {"r²SCAN+rVV10": -56.2, "r²SCAN": -53.5, "PBEsol": -52.6, "HSE06": -47.1, "methods_agree_on_the_sign": "yes among these, but there is no value in LDA", "note": "The other case's record lists a doubt on this."}, "the best-oriented polar phase's energy over that of the polar phase in the film's named orientation, in meV per formula unit": {"r²SCAN+rVV10": -22.7, "r²SCAN": -20.6, "PBEsol": -21.7, "LDA": -23.5, "HSE06": -31.0, "methods_agree_on_the_sign": "yes"}, "the polar phase's gap, in eV": {"r²SCAN+rVV10": 0.01, "r²SCAN": -0.01, "PBEsol": 0.0, "LDA": 0.0, "HSE06": 0.02, "methods_agree_on_the_sign": "too close to tell"}, "the polar phase's last filled and first empty levels, in eV": {"HSE06": [0.07, 0.08]}}, "phases": {"polar orthorhombic (Pca2₁)": {"search": "PET-MAD relaxed 17 starts, of which 17 kept this phase, and r²SCAN+rVV10 refined 1.", "r²SCAN+rVV10": {"a_b_c_A": [5.152, 4.957, 5.153], "angles_deg": [89.4, 89.8, 90.0], "volume_per_cation_site_A3": 32.9, "by_element": {"La": {"coordination": 6.8, "bond_A": 2.347, "bader_charge_e": 2.14}, "Hf": {"coordination": 6.7, "bond_A": 2.118, "bader_charge_e": 2.72}, "Nb": {"coordination": 6.5, "bond_A": 2.035, "bader_charge_e": 2.88}, "O": {"coordination": 3.3, "bond_A": 2.115, "bader_charge_e": -1.35}}, "mean_anion_shifts_from_fluorite_A": {"tetragonal_along_a": 0.337, "polar_along_c": 0.294, "antipolar_along_c": 0.291}, "mean_stress_in_the_plane_GPa": -9.7, "rms_shift_from_the_pure_phase_A": 0.12}, "r²SCAN": {"a_b_c_A": [5.171, 4.969, 5.166], "angles_deg": [89.4, 89.8, 90.0]}, "PBEsol": {"a_b_c_A": [5.147, 4.955, 5.152], "angles_deg": [89.4, 89.7, 90.0]}, "LDA": {"a_b_c_A": [5.099, 4.917, 5.112], "angles_deg": [89.4, 89.7, 90.0]}, "gap_eV": {"r²SCAN+rVV10": 3.49, "r²SCAN": 3.49, "PBEsol": 3.08, "LDA": 3.09, "HSE06": 4.61}}, "monoclinic (P2₁/c)": {"search": "PET-MAD relaxed 20 starts, of which 20 kept this phase, and r²SCAN+rVV10 refined 4.", "r²SCAN+rVV10": {"a_b_c_A": [5.152, 4.957, 5.363], "angles_deg": [97.7, 89.9, 90.0], "volume_per_cation_site_A3": 33.93, "by_element": {"La": {"coordination": 6.6, "bond_A": 2.324, "bader_charge_e": 2.13}, "Hf": {"coordination": 6.6, "bond_A": 2.11, "bader_charge_e": 2.71}, "Nb": {"coordination": 6.2, "bond_A": 2.023, "bader_charge_e": 2.88}, "O": {"coordination": 3.3, "bond_A": 2.109, "bader_charge_e": -1.34}}, "mean_stress_in_the_plane_GPa": -9.6}, "r²SCAN": {"a_b_c_A": [5.171, 4.969, 5.42], "angles_deg": [97.9, 89.9, 90.0]}, "PBEsol": {"a_b_c_A": [5.147, 4.955, 5.392], "angles_deg": [98.1, 89.9, 90.0]}, "LDA": {"a_b_c_A": [5.099, 4.917, 5.319], "angles_deg": [98.0, 89.9, 90.0]}, "gap_eV": {"r²SCAN+rVV10": 3.45, "r²SCAN": 3.48, "PBEsol": 3.04, "LDA": 3.03, "HSE06": 4.56}, "last_filled_and_first_empty_levels'_shifts_from_the_polar_phase_eV": {"HSE06": [-0.03, -0.07]}}, "antipolar orthorhombic (Pbca)": {"search": "PET-MAD relaxed 19 starts, of which 19 kept this phase, and r²SCAN+rVV10 refined 1.", "r²SCAN+rVV10": {"a_b_c_A": [5.152, 4.957, 5.247], "angles_deg": [89.9, 90.1, 90.0], "volume_per_cation_site_A3": 33.5, "by_element": {"La": {"coordination": 6.9, "bond_A": 2.37, "bader_charge_e": 2.15}, "Hf": {"coordination": 6.8, "bond_A": 2.136, "bader_charge_e": 2.73}, "Nb": {"coordination": 6.6, "bond_A": 2.053, "bader_charge_e": 2.88}, "O": {"coordination": 3.3, "bond_A": 2.132, "bader_charge_e": -1.35}}, "mean_stress_in_the_plane_GPa": 0.0}, "r²SCAN": {"a_b_c_A": [5.171, 4.969, 5.258], "angles_deg": [89.9, 90.1, 90.0]}, "PBEsol": {"a_b_c_A": [5.147, 4.955, 5.244], "angles_deg": [89.9, 90.1, 90.0]}, "LDA": {"a_b_c_A": [5.099, 4.917, 5.202], "angles_deg": [89.8, 90.1, 90.0]}, "gap_eV": {"r²SCAN+rVV10": 3.39, "r²SCAN": 3.39, "PBEsol": 2.99, "LDA": 3.0, "HSE06": 4.5}, "last_filled_and_first_empty_levels'_shifts_from_the_polar_phase_eV": {"HSE06": [-0.06, -0.16]}}, "tetragonal (P4₂/nmc)": {"search": "PET-MAD relaxed 25 starts, of which 25 kept this phase, and r²SCAN+rVV10 refined 2.", "r²SCAN+rVV10": {"a_b_c_A": [5.152, 4.957, 5.288], "angles_deg": [93.3, 89.2, 90.0], "volume_per_cation_site_A3": 33.71, "by_element": {"La": {"coordination": 7.7, "bond_A": 2.403, "bader_charge_e": 2.16}, "Hf": {"coordination": 6.4, "bond_A": 2.117, "bader_charge_e": 2.73}, "Nb": {"coordination": 4.6, "bond_A": 1.924, "bader_charge_e": 2.84}, "O": {"coordination": 3.1, "bond_A": 2.113, "bader_charge_e": -1.35}}, "mean_stress_in_the_plane_GPa": -4.9, "rms_shift_from_the_pure_phase_A": 0.25, "share_of_Hf_and_Zr_with_eight_bonds_of_those_that_vacancies_allow": 0.36}, "r²SCAN": {"a_b_c_A": [5.171, 4.969, 5.332], "angles_deg": [93.9, 88.7, 90.0]}, "PBEsol": {"a_b_c_A": [5.147, 4.955, 5.284], "angles_deg": [93.6, 89.1, 90.0]}, "LDA": {"a_b_c_A": [5.099, 4.917, 5.208], "angles_deg": [92.9, 89.3, 90.0]}, "gap_eV": {"r²SCAN+rVV10": 3.76, "r²SCAN": 3.76, "PBEsol": 3.32, "LDA": 3.36, "HSE06": 4.89}, "last_filled_and_first_empty_levels'_shifts_from_the_polar_phase_eV": {"HSE06": [-0.2, 0.08]}}, "non-polar orthorhombic (Pbcn)": {"search": "PET-MAD relaxed 17 starts, of which 17 kept this phase, and r²SCAN+rVV10 refined 1.", "r²SCAN+rVV10": {"a_b_c_A": [5.152, 4.957, 5.643], "angles_deg": [89.9, 90.6, 90.0], "volume_per_cation_site_A3": 36.02, "by_element": {"La": {"coordination": 6.7, "bond_A": 2.394, "bader_charge_e": 2.17}, "Hf": {"coordination": 5.8, "bond_A": 2.081, "bader_charge_e": 2.73}, "Nb": {"coordination": 5.6, "bond_A": 1.998, "bader_charge_e": 2.88}, "O": {"coordination": 2.8, "bond_A": 2.081, "bader_charge_e": -1.35}}, "mean_stress_in_the_plane_GPa": -1.8}, "r²SCAN": {"a_b_c_A": [5.171, 4.969, 5.747]}, "PBEsol": {"a_b_c_A": [5.147, 4.955, 5.646], "angles_deg": [89.9, 90.8, 90.0]}, "gap_eV": {"r²SCAN+rVV10": 3.9, "r²SCAN": 3.99, "PBEsol": 3.49, "HSE06": 5.02}, "last_filled_and_first_empty_levels'_shifts_from_the_polar_phase_eV": {"HSE06": [-0.32, 0.09]}}, "best-oriented polar": {"search": "PET-MAD relaxed 18 starts, of which 18 kept this phase, and r²SCAN+rVV10 refined 2.", "r²SCAN+rVV10": {"a_b_c_A": [5.152, 4.957, 5.277], "angles_deg": [90.0, 89.8, 90.0], "volume_per_cation_site_A3": 33.69, "by_element": {"La": {"coordination": 6.8, "bond_A": 2.363, "bader_charge_e": 2.15}, "Hf": {"coordination": 6.7, "bond_A": 2.131, "bader_charge_e": 2.73}, "Nb": {"coordination": 6.3, "bond_A": 2.041, "bader_charge_e": 2.87}, "O": {"coordination": 3.3, "bond_A": 2.128, "bader_charge_e": -1.35}}, "mean_stress_in_the_plane_GPa": -1.1}, "r²SCAN": {"a_b_c_A": [5.171, 4.969, 5.296], "angles_deg": [90.0, 89.8, 90.0]}, "PBEsol": {"a_b_c_A": [5.147, 4.955, 5.273], "angles_deg": [90.0, 89.8, 90.0]}, "LDA": {"a_b_c_A": [5.099, 4.917, 5.226], "angles_deg": [89.9, 89.7, 90.0]}, "gap_eV": {"r²SCAN+rVV10": 3.46, "r²SCAN": 3.48, "PBEsol": 3.06, "LDA": 3.07, "HSE06": 4.58}, "last_filled_and_first_empty_levels'_shifts_from_the_polar_phase_eV": {"HSE06": [-0.05, -0.08]}}}, "r²SCAN+rVV10_structure_of_the_polar_phase": {"cell_A": [[10.303, 0.0, 0.0], [0.0, 9.915, 0.0], [0.044, 0.108, 10.305]], "fractional_positions": {"La": "0.0070 0.0005 0.0054; 0.5079 0.4996 0.5031", "Hf": "0.0169 0.0088 0.5003; 0.9848 0.2449 0.2540; 0.9841 0.2422 0.7488; 0.0154 0.5106 0.9998; 0.0185 0.5090 0.4997; 0.9823 0.7386 0.2543; 0.9816 0.7379 0.7439; 0.2365 0.0113 0.2506; 0.2330 0.0123 0.7489; 0.2642 0.2397 0.9970; 0.2658 0.2361 0.4966; 0.2338 0.5098 0.7534; 0.2709 0.7409 0.9971; 0.2650 0.7461 0.5023; 0.5182 0.0101 0.0010; 0.5162 0.0096 0.4978; 0.4862 0.2382 0.2469; 0.4826 0.2372 0.7530; 0.5167 0.5083 0.9994; 0.4847 0.7426 0.2489; 0.7351 0.0113 0.2513; 0.7361 0.0108 0.7510; 0.7668 0.2469 0.0029; 0.7704 0.2389 0.5005; 0.7338 0.5127 0.2483; 0.7354 0.5096 0.7518; 0.7656 0.7383 0.9966; 0.7659 0.7410 0.4989", "Nb": "0.2337 0.5116 0.2463; 0.4848 0.7447 0.7499", "O": "0.1366 0.1589 0.1347; 0.1218 0.1472 0.3768; 0.1293 0.1476 0.6236; 0.1299 0.1586 0.8672; 0.0685 0.4229 0.1911; 0.1922 0.4159 0.4243; 0.0694 0.4130 0.6816; 0.1875 0.4172 0.9365; 0.1369 0.6481 0.1277; 0.1177 0.6470 0.3759; 0.1335 0.6449 0.6240; 0.1187 0.6466 0.8746; 0.0733 0.9089 0.2103; 0.1895 0.9162 0.4405; 0.0687 0.9094 0.6802; 0.1973 0.9052 0.9206; 0.3815 0.1113 0.1229; 0.3719 0.0899 0.3734; 0.3806 0.1049 0.6237; 0.3709 0.1012 0.8753; 0.3128 0.3521 0.1854; 0.4303 0.3147 0.4193; 0.3230 0.3481 0.6694; 0.4325 0.3381 0.9339; 0.3800 0.6010 0.1267; 0.3528 0.6155 0.3635; 0.3781 0.6205 0.6416; 0.3727 0.6056 0.8766; 0.3229 0.8461 0.1700; 0.4395 0.8331 0.4351; 0.3240 0.8441 0.6839; 0.4442 0.8354 0.9245; 0.6316 0.1470 0.1239; 0.6202 0.1450 0.3727; 0.6308 0.1447 0.6251; 0.6160 0.1483 0.8773; 0.5652 0.4118 0.1814; 0.6972 0.4028 0.4187; 0.5712 0.4088 0.7095; 0.6881 0.4192 0.9403; 0.6277 0.6483 0.1220; 0.6286 0.6580 0.3673; 0.6314 0.6584 0.6361; 0.6170 0.6511 0.8732; 0.5685 0.9137 0.1832; 0.6863 0.9156 0.4361; 0.5624 0.9086 0.6890; 0.6884 0.9160 0.9343; 0.8724 0.1191 0.1386; 0.8717 0.1039 0.3783; 0.8838 0.1026 0.6263; 0.8575 0.1195 0.8677; 0.8244 0.3513 0.1769; 0.9438 0.3351 0.4363; 0.8182 0.3420 0.6769; 0.9411 0.3376 0.9343; 0.8826 0.6100 0.1228; 0.8711 0.6010 0.3745; 0.8801 0.6032 0.6213; 0.8698 0.5927 0.8737; 0.8239 0.8479 0.1699; 0.9340 0.8369 0.4326; 0.8155 0.8421 0.6765; 0.9250 0.8217 0.9120"}}, "notes_on_the_results": {"doubts": ["The cell that is listed as tetragonal is so only on average. It has distorted with the cell's own period, and only 36% of the Hf and Zr that could have eight bonds keep them. An undistorted tetragonal phase would lie higher.", "In LDA, the Pbcn phase relaxed to a structure nearer to the polar phase. It ended 0.30 Å rms from the pure polar phase, with 5 atoms over 0.7 Å from its sites, and 31% of the way to the monoclinic phase."]}, "run_times": ["one phase's search with PET-MAD, and its r²SCAN+rVV10 relaxations in our DFT code, 10 runs (96 atoms): 157 to 1,379 s each on 8 vCPUs (AMD EPYC).", "tighter r²SCAN+rVV10 relaxations of the phases in our DFT code, 7 runs (96 atoms): 65 to 119 s each on 8 vCPUs (AMD EPYC, AMD EPYC 9755, Intel Xeon 6975P-C).", "one phase's r²SCAN+rVV10 relaxations in our DFT code as a clamped film, with starts and steps from PET-MAD, 6 runs (96 atoms): 167 to 470 s each on 8 vCPUs (AMD EPYC, AMD EPYC 9755).", "r²SCAN+rVV10 single points in our DFT code, with a search for lower electronic states and Bader charges (96 atoms): 2,357 s on 8 vCPUs (AMD EPYC 9755).", "the phases, bands and saddle relaxed again in r²SCAN, in our DFT code, with steps from PET-MAD (96 atoms): 2,793 s on 8 vCPUs (AMD EPYC 9755).", "tighter r²SCAN relaxations of the phases in our DFT code (96 atoms): 469 s on 8 vCPUs (AMD EPYC 9755).", "r²SCAN single points in our DFT code, with a search for lower electronic states (96 atoms): 1,095 s on 8 vCPUs (AMD EPYC 9755).", "the phases, bands and saddle relaxed again in PBEsol, in our DFT code, with steps from PET-MAD (96 atoms): 2,152 s on 8 vCPUs (AMD EPYC 9755).", "tighter PBEsol relaxations of the phases in our DFT code (96 atoms): 363 s on 8 vCPUs (AMD EPYC 9755).", "PBEsol single points in our DFT code, with a search for lower electronic states (96 atoms): 304 s on 8 vCPUs (AMD EPYC 9755).", "the phases, bands and saddle relaxed again in LDA, in our DFT code, with steps from PET-MAD (96 atoms): 2,440 s on 8 vCPUs (AMD EPYC 9755).", "tighter LDA relaxations of the phases in our DFT code (96 atoms): 253 s on 8 vCPUs (AMD EPYC 9755).", "LDA single points in our DFT code, with a search for lower electronic states (96 atoms): 232 s on 8 vCPUs (AMD EPYC 9755).", "HSE06 single points in our DFT code, with a search for lower electronic states (96 atoms): 92 s on one H100."]}